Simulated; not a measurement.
{"material": "amorphous Ge₃₁Se₄₆S₂₃", "nominal_atomic_percent": {"Ge": 31.0, "S": 23.0, "Se": 46.0}, "how_its_cells_were_made": "A learned potential (a NEP) cooled 6 melts of about 100 atoms (starting temperature 1200 K) at 0.7 K/ps, under 0.3 GPa, and another, PET-MAD, annealed them. VASP, in r²SCAN+rVV10 without spin, then relaxed each glass's atoms and volume at 0 K. The melts were cooled under a load, which was chosen to bring six trial glasses near their measured densities. So fast a quench leaves more disorder than a real glass has, and the composition may really crystallise or unmix.", "cell": "Number 3 of 6. One cell's values scatter about the glass's.", "atoms_in_the_cell": {"Ge": 31, "S": 23, "Se": 46}, "structure": {"method": "A learned potential's quench, last relaxed in r²SCAN+rVV10 by our DFT code.", "cubic_cell_side_angstrom": 14.568, "positions_angstrom": {"Ge": [[13.82, 7.52, 10.63], [11.33, 12.88, 9.92], [3.07, 4.26, 6.8], [11.7, 9.11, 3.9], [4.94, 9.3, 10.34], [5.51, 11.63, 12.76], [0.43, 2.55, 3.57], [5.43, 0.45, 11.13], [10.23, 3.85, 7.94], [11.67, 6.09, 9.16], [1.95, 12.29, 5.03], [7.59, 11.86, 2.47], [4.83, 12.8, 4.56], [0.09, 3.68, 0.2], [8.22, 11.24, 10.43], [5.57, 4.53, 1.68], [9.91, 14.53, 3.12], [8.25, 5.36, 0.53], [11.7, 2.62, 4.78], [2.52, 7.67, 9.21], [14.38, 12.69, 7.77], [13.99, 10.07, 5.53], [12.43, 1.49, 1.45], [3.06, 7.14, 1.07], [14.5, 14.55, 11.06], [5.49, 3.28, 8.87], [8.31, 2.71, 10.87], [2.1, 1.56, 12.61], [9.66, 8.59, 1.69], [6.67, 0.83, 2.72], [0.7, 7.11, 13.72]], "S": [[0.23, 10.49, 7.58], [6.0, 11.06, 3.8], [9.17, 12.56, 3.86], [5.26, 9.43, 12.51], [0.12, 4.38, 2.31], [8.61, 1.8, 3.06], [3.45, 4.17, 9.01], [10.05, 3.81, 5.72], [0.46, 13.72, 5.89], [13.37, 8.0, 4.92], [13.94, 5.33, 13.47], [0.89, 13.05, 9.69], [4.31, 1.86, 12.45], [9.53, 5.88, 8.58], [1.04, 10.5, 4.08], [9.12, 2.12, 8.82], [3.02, 13.2, 3.3], [12.02, 6.36, 11.32], [9.72, 6.98, 0.11], [2.12, 2.87, 14.44], [12.35, 4.02, 8.6], [1.11, 6.28, 10.3], [13.03, 2.31, 14.06]], "Se": [[12.14, 13.3, 7.75], [1.17, 5.62, 6.41], [10.03, 3.67, 12.22], [7.08, 13.72, 1.07], [5.34, 0.92, 8.83], [4.48, 12.85, 10.99], [9.08, 13.13, 9.26], [10.94, 14.3, 0.99], [6.05, 0.2, 4.93], [2.74, 2.22, 4.04], [14.34, 8.93, 12.46], [12.14, 0.02, 11.38], [9.63, 7.96, 3.97], [12.92, 7.99, 8.47], [6.49, 3.6, 6.73], [0.78, 7.78, 1.4], [2.66, 1.99, 6.36], [5.03, 5.2, 5.83], [9.9, 9.58, 10.31], [5.2, 2.16, 1.43], [4.25, 9.01, 1.78], [11.92, 11.13, 5.11], [14.34, 0.57, 2.48], [4.45, 12.15, 0.29], [6.56, 10.39, 8.97], [7.92, 10.02, 0.97], [7.59, 5.12, 2.81], [13.89, 2.95, 5.66], [6.07, 5.54, 14.15], [7.65, 0.71, 11.97], [3.54, 5.35, 2.56], [2.72, 9.97, 9.79], [9.22, 3.27, 14.39], [4.76, 7.03, 9.74], [2.98, 6.63, 13.32], [2.21, 7.69, 6.84], [1.17, 13.99, 13.01], [2.87, 10.46, 0.5], [11.84, 9.48, 1.56], [0.72, 2.21, 10.79], [6.59, 4.3, 10.68], [3.78, 11.93, 6.49], [11.41, 3.33, 2.56], [11.58, 10.91, 11.23], [7.86, 11.97, 12.67], [11.4, 0.28, 4.92]]}}, "density": {"method": "The volume that VASP's r²SCAN+rVV10 gave after the learned potential's quench.", "known_error": "It was about 4% under the measured density in 32 chalcogenide glasses and films.", "g_per_cm3": 3.56}, "thermal_conductivity": {"method": "Calculated by the harmonic theory of Allen and Feldman, in r²SCAN+rVV10 without spin, by our plane-wave PAW DFT code. That relaxed the cell's atoms again at its volume, to 0.003 eV/Å, and found its force constants by perturbation theory, at 300 eV and Γ. They were interpolated to 4×4×4 wavevectors, with the long-ranged forces of the Born charges. A mode's diffusivity sums its couplings to the others by the heat flux, and we gave that sum's delta function a Gaussian's standard deviation of 0.5 meV, which is four spacings of the lower half of the modes. The modes have Bose–Einstein statistics, and the structure is frozen at every temperature. Anharmonicity, the long free paths of sound waves, any electrons' heat and a film's interfaces are left out.", "known_error": "It usually reads low, and it failed its check on changes. For about 35 chalcogenide glasses and films at room temperature, it gave a median of about 0.75 of the measured value, and 0.6 to 1.15 for eight in ten. Most bulk selenides read about 0.7, as did Ge₂Sb₂Te₅, the best-measured film, while one laboratory's films and two Te-rich glasses mostly read high. It followed the changes among bulk Ge–Ga–Se glasses, but among like tellurides it did worse than assuming none. Other temperatures are unchecked, and many such glasses soften or crystallise below 600 K.", "at_300_k_w_per_m_k": 0.16, "along_x_y_and_z_at_300_k_w_per_m_k": [0.193, 0.154, 0.135], "by_temperature_w_per_m_k": {"100 K": 0.138, "150 K": 0.15, "200 K": 0.155, "250 K": 0.158, "300 K": 0.16, "400 K": 0.162, "500 K": 0.163, "600 K": 0.164}}, "dielectric_response": {"method": "Perturbation theory in r²SCAN+rVV10 by our DFT code, on one shifted k-point, with the ions' part from the harmonic modes at Γ. One soft mode can dominate that part in a cell.", "known_error": "These weren't checked against measurements, and defect levels in a quenched cell's gap can inflate them. In 99 chalcogenide cells the electronic constant was a median 6% above that of a method in VASP, and the static one 9%.", "electronic_dielectric_constant": 5.12, "static_dielectric_constant": 6.78, "mean_born_charges_e": {"Ge": 2.48, "S": -1.47, "Se": -0.93}}, "run_times": ["r²SCAN+rVV10 relaxation, perturbation theory with a field and Allen–Feldman sums in our DFT code (100 atoms): 809 s on 16 vCPUs (AMD EPYC)."]}